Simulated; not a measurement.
{"formula": "PbNi(SeO3)2", "space_group": "Cmc2_1", "property": "altermagnetism and spin splitting", "method": {"name": "r²SCAN+U (U = 2.4 eV on Ni)", "program": "dft", "known_error": "Its classing of a given order agreed with a second analysis for all 137 antiferromagnets in our tests, so it is as sure as the calculated order and structure."}, "notes": ["These values belong to the calculated collinear order, which may well not be the real one, and another order would have others.", "In the calculated order, spins are opposed in half of the Ni–Ni pairs at 5.36 Å and in all at 5.48 Å. The real crystal's pattern can be another.", "The values leave out spin–orbit coupling.", "The remaining notes are on the crystal's structure and ground state.", "A real form can lie above another if it is made at high pressure or temperature. DFT can also misrank two forms, as r²SCAN puts rutile above anatase, and hcp Co above bcc.", "In our tests on oxides of divalent Mn or Ni, the gap in r²SCAN with a U was mostly too narrow, by up to 1.8 eV.", "With spin–orbit coupling a gap in r²SCAN+U is usually too narrow, so it needn't be nearer the real one than the gap without.", "r²SCAN+U can choose the wrong magnetic order, or give one to a crystal that really has none."], "caution": "The crystal's structure or ground state is in some doubt; see the notes after the results.", "values": {"is_altermagnet": false, "largest_spin_moment_within_a_sphere_μB": 1.71, "best_other_order_less_best_altermagnet_meV_per_magnetic_atom": -2.6}, "structure": {"cell": {"a": 5.479, "b": 9.211, "c": 11.519}, "sites": [["Pb", "4a", 0, 0.1727, 0], ["Ni", "4a", 0, 0.1665, 0.3164], ["Se", "4a", 0, 0.1693, 0.6607], ["Se", "4a", 0, 0.4864, 0.853], ["O", "4a", 0, 0.0633, 0.7814], ["O", "4a", 0, 0.35, 0.4208], ["O", "8b", 0.2286, 0.3962, 0.9266], ["O", "8b", 0.2477, 0.2791, 0.6849]], "relaxed_in": "r²SCAN+U (U = 2.4 eV on Ni)", "starting_structure": "a measured one from the Crystallography Open Database"}, "ground_state": {"method": "r²SCAN+U", "program": "dft", "energy_above_hull_meV_per_atom": 6, "magnetic_order": "antiferromagnetic"}, "notes_on_the_results": {"notes": ["It isn't an altermagnet, since a translation takes one spin's atoms to the other's, which makes the two spins' bands the same at every k-point. Of the orders that were searched, the best altermagnet lies 2.6 meV per Ni higher. That compares the best order of each sort on the structure and k-points of the search's rougher runs, and so leaves out what each gains by relaxing.", "The remaining notes are on the crystal's structure and ground state.", "The crystal lies 6 meV per atom above another structure of this formula, a measured one (COD 4342415) in space group Pnma.", "The ground state's band edges weren't searched for again with spin–orbit coupling, so its gap with that may be too wide."]}}